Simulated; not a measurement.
{"formula": "Na2Ca3PbO6", "space_group": "C2/m", "property": "spin–orbit splittings at the band edges", "method": {"name": "r²SCAN with spin–orbit coupling", "program": "dft", "known_error": "In our tests on 11 semiconductors with no atom heavier than tellurium, r²SCAN's split-off energies were typically 5% under the measured ones (in Carrier and Wei, arXiv:cond-mat/0403409), while its gaps are usually too narrow, and its spin splittings have had only one test against measurement (Sakano et al., arXiv:1205.3005)."}, "notes": ["The bands, and so the gap, were made self-consistent with spin–orbit coupling, with no atom moved.", "The crystal has an inversion, which with time reversal keeps every level twofold, so no band's spins are split.", "Coordinates of k are in the reciprocal axes of the conventional cell.", "The remaining notes are on the crystal's structure and ground state.", "The gap in r²SCAN is typically 20 to 30% too narrow, by our tests."], "values": {"r²SCAN_gap_without_the_coupling_eV": 2.22, "r²SCAN_gap_with_the_coupling_eV": 2.24, "valence_top_at": "near k = (0, 0.37, 0)", "conduction_bottom_at": "Γ", "valence_spin_splitting_meV": 0, "valence_spin_splitting_coefficient_α_eV_Å": 0, "conduction_spin_splitting_meV": 0, "conduction_spin_splitting_coefficient_α_eV_Å": 0}, "structure": {"cell": {"a": 5.866, "b": 10.13, "c": 5.709, "beta": 110.02}, "sites": [["Na", "4g", 0, 0.1661, 0], ["Ca", "2c", 0, 0, 0.5], ["Ca", "4h", 0, 0.3279, 0.5], ["Pb", "2b", 0, 0.5, 0], ["O", "4i", 0.2774, 0, 0.2462], ["O", "8j", 0.2397, 0.3446, 0.2527]], "relaxed_in": "r²SCAN", "starting_structure": "a calculated one from the Alexandria database"}, "ground_state": {"method": "r²SCAN", "program": "dft", "energy_above_hull_meV_per_atom": 25, "magnetic_order": "none"}, "notes_on_the_results": {"notes": ["Without the coupling, neither edge is a threefold level that lies clear of the other bands, so no split-off energy is given."]}, "run_times": {"this_property": ["r²SCAN+SOC single point with band energies (12 atoms, 4×4×4 k-mesh, with a search for the band edges over many further k-points): 14 s on 16 vCPUs (Intel Xeon)."]}}